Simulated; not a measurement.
{"formula": "MgAg2In", "space_group": "P4/mmm", "property": "orbital make-up of the electronic states", "method": {"name": "r²SCAN, with Löwdin's projections of the states", "program": "our DFT code", "known_error": "In our tests on 61 crystals, our DFT code and VASP agreed within 0.05 eV on a centre and 1 point on a share nine times in ten, but another choice of orbitals often changes a share by 10 to 60% of itself, and typically moves a centre by 0.1 eV, or by 0.3 for an early metal's d and 0.7 for a metal's p."}, "notes": ["Our DFT code projects the states on free atoms' orbitals, made orthogonal by Löwdin's method, and our own script averages over energy, so counts and shares are approximate.", "A shell's centre is the mean energy of the middle 80% of its filled states, over all its element's atoms, and its marks are the means around their 10% and 90% points. Its count includes its share of the bonds, so a formally empty shell has one too.", "Energies are from the Fermi level, and states are counted down to −12 eV, or −17 for In 5s and In 5p. A shell may have gaps between its marks, so its centre is a mean and needn't be a level. Weight in a distant band can pull a mark far out, and the centre too.", "Densities of states are of both spins, and are converged to about 5%, except beside narrow peaks and in dips. Those at the Fermi level are averaged over about 0.1 eV, so beside a steep edge they take in its tail.", "These states are calculated without spin–orbit coupling, which would split In 5p."], "caution": "Some of these results are doubtful; see the notes after them.", "values": {"filled_shells": {"Ag 4d": {"electrons_per_atom": 9.8, "centre_eV": -5.46, "lower_mark_eV": -6.2, "upper_mark_eV": -4.6}, "In 5s": {"electrons_per_atom": 1.4, "centre_eV": -5.61, "lower_mark_eV": -8.6, "upper_mark_eV": -1.1}, "In 5p": {"electrons_per_atom": 2.6, "centre_eV": -3.32, "lower_mark_eV": -7.0, "upper_mark_eV": -0.6}}, "states_at_the_fermi_level_per_eV_per_atom": 0.26, "mean_states_per_eV_per_atom_in_ranges_from_the_fermi_level": {"−1.5 to 0 eV": 0.28, "−0.3 to 0 eV": 0.26, "0 to 0.3 eV": 0.27, "0 to 1.5 eV": 0.26}, "shares_at_the_fermi_level_percent": {"In 5p": 38, "In 5s": 13, "Ag 4d": 7, "the rest": 42}, "states_at_the_fermi_level_per_eV_per_atom_of_its_element": {"Ag 4d": 0.035, "In 5s": 0.14, "In 5p": 0.4}}, "structure": {"cell": {"a": 3.428, "c": 6.472}, "sites": [["Mg", "1a", 0, 0, 0], ["Ag", "2h", 0.5, 0.5, 0.233], ["In", "1b", 0, 0, 0.5]], "relaxed_in": "r²SCAN", "starting_structure": "a calculated one from the Alexandria database"}, "ground_state": {"method": "r²SCAN", "program": "our DFT code", "energy_above_hull_meV_per_atom": 30, "magnetic_order": "none"}, "notes_on_the_results": {"notes": ["Within 1.5 eV of the Fermi level the density of states, per eV and atom and averaged over about 0.1 eV, is highest (0.33) at +1.30 eV. Within 1.5 eV of the Fermi level it is lowest (0.16) at +0.65 eV.", "The rest of the states lies in shells that aren't named, such as most elements' outer s, or in no orbital, as between the atoms. At the Fermi level it is so large that the named shells are a poor description. Most metals' empty p shells aren't projected on, so their neighbours' counts and shares take in part of that weight.", "The remaining notes are on the crystal's structure and ground state.", "The crystal's relaxation began in space group P2/m with 4 atoms in the primitive cell, and ended within 0.03 Å of the higher symmetry of space group P4/mmm.", "The crystal lies 30 meV per atom above another structure of this formula, one from the Materials Project in space group Fm-3m."]}, "run_times": {"this_property": ["Our DFT code, r²SCAN single point with density of states (4 atoms, 600 k-points, 3,610-point k-mesh for the density of states): 22 s on 4 vCPUs (AMD EPYC)."]}}